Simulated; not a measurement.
{"formula": "DyAl3(BO3)4", "space_group": "R32", "property": "Seebeck coefficient against doping and temperature", "of": {"carriers": "electrons"}, "method": {"name": "Boltzmann equation at a constant relaxation time, on r²SCAN's bands with spin–orbit coupling", "program": "VASP 6.6.1 and BoltzTraP2 26.3.1", "known_error": "In our only tests with gaps over 1 eV in r²SCAN, on three oxides and TiCoSb, whose gaps reach 2.2 eV, it fell short of all 14 measured coefficients, typically by a third."}, "notes": ["The bands are VASP's, with its own PAW files, since our DFT code can't give spin–orbit coupling with the PAW files that we made to hold 4f in the core. So their gap without the coupling can differ from the ground state's.", "BoltzTraP2 interpolated the bands from 85 k-points that symmetry leaves distinct, and misses further points near the edges by about 1 meV.", "Each mass is that of one parabolic band with as many electrons and the same conductivity or Seebeck coefficient.", "The values without an axis are for grains of all orientations side by side.", "While one sign of carrier conducts, the coefficient depends on how the relaxation time changes with energy, and not on its length. The second set of values has scattering in proportion to the density of states, which in doped crystals missed measurements by more, nearly always falling short, and sometimes had the wrong sign.", "The highest power factor is sought among the dopings of 10¹⁷ to 10²¹ per cm³ that give the coefficient the carriers' own sign, and leave the Fermi level within 0.5 eV of the gap.", "Doping only moves the Fermi level in the static crystal's bands, which is crude at 10²¹ per cm³. Phonon drag and polarons are left out, and whether the crystal can be so doped or so heated isn't calculated.", "The remaining notes are on the crystal's structure and ground state.", "Dy is calculated as trivalent, with its 4f electrons held in the core, so their moment and levels are left out. Its PAW file is pslibrary's, regenerated with an added f projector that was set by agreement with VASP.", "The gap in r²SCAN is usually too narrow, but the 4f levels that are left out, above all Pr's and Tb's, can really lie inside a wide gap, and make the real one narrower still."], "values": {"net_doping_per_cm3": [1e+18, 1e+19, 1e+20, 1e+21], "seebeck_coefficient_microvolt_per_K": {"300 K": [-704, -506, -310, -123], "600 K": [-761, -563, -365, -165], "900 K": [-782, -583, -384, -182]}, "seebeck_coefficient_with_scattering_by_density_of_states_microvolt_per_K": {"300 K": [-652, -454, -261, -99], "600 K": [-735, -536, -339, -146], "900 K": [-768, -570, -371, -173]}, "seebeck_coefficient_by_axis_microvolt_per_K": {"a": {"300 K": [-698, -500, -304, -119], "600 K": [-763, -565, -367, -170], "900 K": [-789, -591, -392, -192]}, "c": {"300 K": [-707, -508, -312, -125], "600 K": [-761, -562, -364, -163], "900 K": [-778, -580, -381, -178]}}, "conductivity_over_relaxation_time_1e18_per_ohm_m_s": {"300 K": [0.009, 0.09, 0.88, 7.8], "600 K": [0.0068, 0.068, 0.67, 6.1], "900 K": [0.0052, 0.052, 0.52, 4.7]}, "conductivity_over_relaxation_time_by_axis_1e18_per_ohm_m_s": {"a": {"300 K": [0.0039, 0.039, 0.39, 3.3], "600 K": [0.0029, 0.029, 0.29, 2.6], "900 K": [0.0023, 0.023, 0.23, 2.1]}, "c": {"300 K": [0.019, 0.19, 1.9, 17], "600 K": [0.015, 0.15, 1.4, 13], "900 K": [0.011, 0.11, 1.1, 10]}}, "fermi_level_above_the_conduction_band_bottom_eV": {"300 K": [-0.15, -0.09, -0.03, 0.05], "600 K": [-0.36, -0.24, -0.12, 0.02], "900 K": [-0.58, -0.4, -0.22, -0.03]}, "conductivity_mass_in_electron_masses": {"300 K": [3.1, 3.1, 3.2, 3.6], "600 K": [4.1, 4.2, 4.2, 4.6], "900 K": [5.4, 5.4, 5.4, 6.0]}, "seebeck_mass_in_electron_masses": {"300 K": [5.1, 5.1, 5.1, 4.7], "600 K": [4.0, 4.0, 3.9, 3.5], "900 K": [3.1, 3.1, 3.1, 2.7]}, "highest_power_factor_over_relaxation_time_1e10_W_per_m_K2_s": {"300 K": 13, "600 K": 17, "900 K": 16}, "doping_at_that_power_factor_per_cm3": {"300 K": 5e+20, "600 K": 8e+20, "900 K": 9e+20}, "seebeck_coefficient_at_that_power_factor_microvolt_per_K": {"300 K": -171, "600 K": -189, "900 K": -196}, "gap_of_these_bands_eV": 6.26}, "structure": {"cell": {"a": 9.283, "c": 7.219}, "sites": [["Dy", "3a", 0, 0, 0], ["Al", "9d", 0.5557, 0, 0], ["B", "3b", 0, 0, 0.5], ["B", "9e", 0.4431, 0, 0.5], ["O", "9e", 0.5914, 0, 0.5], ["O", "9e", 0.8512, 0, 0.5], ["O", "18f", 0.0331, 0.2169, 0.1879]], "relaxed_in": "r²SCAN", "starting_structure": "a measured one from the Crystallography Open Database"}, "ground_state": {"method": "r²SCAN", "program": "our DFT code", "energy_above_hull_meV_per_atom": 0, "magnetic_order_without_4f_moments": "none"}, "notes_on_the_results": {"notes": ["The bands have a gap of 6.26 eV, against a gap of 6.28 eV without spin–orbit coupling. The 4f electrons of Dy are held in the core. That leaves out their moments, which would scatter the carriers, and their levels, which may lie in the gap and trap them.", "Within 0.3 eV of their bottom, the conduction bands have minima at a point near k = (0, 0.01, 0.57) (2 valleys). Here k is in the reciprocal axes of the conventional cell. Valleys with a barrier of under 15 meV between them count as one."]}, "run_times": {"this_property": ["VASP, r²SCAN single point, 2 runs (20 atoms): 77 s (3×3×3 k-mesh, light settings) and 2.8 min (5×5×5 k-mesh) on 4 vCPUs.", "VASP, r²SCAN single point with band energies (20 atoms, 4×4×4 k-mesh, bands at 122 k-points): 11 min on 4 vCPUs (AMD EPYC).", "VASP, r²SCAN+SOC single point with band energies, 2 runs (20 atoms, 4×4×4 k-mesh): 11 min (bands at 34 k-points) and 25 min (bands at 91 k-points) on 16 vCPUs (AMD EPYC).", "BoltzTraP2, band interpolation and Boltzmann transport (20 atoms, 26 bands, 85 irreducible k-points): 8 s on 4 vCPUs (AMD EPYC).", "BoltzTraP2, band interpolation and search for valleys (20 atoms, 26 bands, 85 irreducible k-points): 2 s on 4 vCPUs (AMD EPYC).", "Together these used 11 vCPU-hours."]}}